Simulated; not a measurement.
{"formula": "SnNb2F11", "space_group": "Ibam", "property": "relaxed structure and formation energy", "method": {"name": "r²SCAN", "program": "dft", "known_error": "On oxides and halides in our tests, it missed measured formation enthalpies by 0.07 eV per atom and volumes by 1% on average. Its competing phases and elements may have used any of our builds. Put on one zero, their energies agreed within 0.13 meV per atom in nine of ten, but about one magnetic run in fifty ended in another state."}, "notes": ["A learned potential took the relaxation's first steps, and DFT finished it. No distortion of lower symmetry was looked for, except any that an order of spins or orbitals brings, so the crystal may be unstable against one.", "The values with spin–orbit coupling rest on a further run, with no atom moved and the spins started along c. All the others leave it out.", "The hull is built from a list of measured and predicted phases of these elements, in the same method. Most of those were relaxed by a learned potential and then loosely by DFT, which in a few left the potential's cell as it was.", "In our tests the cohesive energies of 22 transition metals missed by 0.4 eV per atom on average, and a compound carries its elements' errors in proportion.", "A label such as F1 counts that element's sites, in the structure's order.", "The formation energy is relative to grey Sn, bcc Nb and F₂ molecules.", "Our list of phases has no other structure of this formula, so none was compared.", "Without a U, r²SCAN can turn an insulating oxide or halide with moments into a metal.", "r²SCAN can give a metal moments that are too large, or that the real one lacks, and can choose the wrong order."], "caution": "Some of these results are doubtful; see the notes after them.", "values": {"formation_energy_eV_per_atom": -3.084, "energy_above_hull_meV_per_atom": 43, "cohesive_energy_eV_per_atom": 4.93, "band_gap_eV": 0.0, "states_at_fermi_level_per_eV_per_atom": 0.1, "unenhanced_sommerfeld_coefficient_mJ_per_K2_per_mol_of_atoms": 0.25, "density_g_per_cm3": 3.99, "volume_Å3_per_atom": 15.26, "magnetic_order": "ferromagnetic", "kind_of_order_is_decided_in_this_method": false, "net_moment_μB_per_formula_unit": 1.0, "formation_energy_with_spin_orbit_eV_per_atom": -3.081, "band_gap_with_spin_orbit_eV": 0.0, "states_at_fermi_level_with_spin_orbit_per_eV_per_atom": 0.1, "dimensions_of_bonding": 3, "is_polar": false, "nearest_neighbours_Å": {"Nb–F": 1.94, "Sn–F": 2.46}, "neighbours": {"Sn": "8 F (4 at 2.46 and 4 at 2.49 Å) [SnF₈ square antiprism]", "Nb": "7 F at 1.94 to 2.08 Å", "F1": "2 Nb at 2.06 Å (180° apart)", "F2": "2 Nb at 2.07 and 2.08 Å (161° apart)", "F3": "1 Nb at 1.94 Å and 1 Sn at 2.46 Å (Nb–F–Sn 163°)", "F4": "1 Nb at 1.95 Å and 1 Sn at 2.49 Å (Nb–F–Sn 159°)"}, "lowest_mixture_of_other_formulas": [{"formula": "NbF5", "space_group": "C2/m", "share_of_atoms": 0.643, "formation_energy_eV_per_atom": -3.339, "structure_is_from": "the Materials Project"}, {"formula": "SnNbF7", "space_group": "P2_1/m", "share_of_atoms": 0.321, "formation_energy_eV_per_atom": -3.052, "structure_is_by_analogy": true}, {"formula": "Sn", "share_of_atoms": 0.036}], "energy_above_that_mixture_meV_per_atom": 43}, "structure": {"cell": {"a": 7.693, "b": 10.001, "c": 11.108}, "sites": [["Sn", "4a", 0, 0, 0.25], ["Nb", "8j", 0.1312, 0.3202, 0], ["F", "4d", 0.5, 0, 0], ["F", "8j", 0.1336, 0.7179, 0], ["F", "16k", 0.0995, 0.1922, 0.1298], ["F", "16k", 0.2452, 0.0758, 0.3792]], "relaxed_in": "r²SCAN", "before_relaxation": {"source": "a calculated one from the Alexandria database", "space_group": "Ibam", "cell": {"a": 7.808, "b": 10.153, "c": 11.236}, "sites": [["Sn", "4a", 0, 0, 0.25], ["Nb", "8j", 0.1309, 0.3201, 0], ["F", "4d", 0.5, 0, 0], ["F", "8j", 0.1329, 0.7173, 0], ["F", "16k", 0.1003, 0.1912, 0.1303], ["F", "16k", 0.2453, 0.0767, 0.3779]]}}, "notes_on_the_results": {"notes": ["The states at the Fermi level are averaged over about 0.1 eV. Its bands overlap so little that this average may be what gives it most of them, so they and the Sommerfeld coefficient are only rough.", "Through its 8 F, Sn shares corners with 8 Nb. Through its 7 F, Nb shares corners with 4 Sn and 3 Nb.", "The magnetic order is undecided, since the lowest states are too close to rank with confidence.", "Any gap is under 0.05 eV, as the valence and conduction bands touch or nearly do.", "With spin–orbit coupling it has no gap, as the valence and conduction bands, of both spins together, touch. Without it there is none, as they touch."]}, "run_times": {"relaxation_and_ground_state": ["The learned potential PET-MAD, first guess at the structure, which DFT may not use (28 atoms): 17 s on 4 vCPUs (AMD EPYC).", "r²SCAN single point, 2 runs (28 atoms): 11 s (45 k-points, light settings) and 14 s (3×3×3 k-mesh, spin-polarised) on 4 vCPUs (AMD EPYC).", "r²SCAN single point, 10 runs (spin-polarised, light settings): from 8 s (28 atoms, 48 k-points) to 18 s (28 atoms, 45 k-points) on 16 vCPUs (AMD EPYC), summing to 2.1 min.", "r²SCAN relaxation, 3 runs (spin-polarised): from 38 s (28 atoms, 256 k-points, 2 steps) to 51 s (56 atoms, 128 k-points, 2 steps) on 16 vCPUs (AMD EPYC), summing to 2.3 min.", "r²SCAN single point with band energies, 4 runs (28 atoms, 256 k-points, spin-polarised): from 31 s (bands at 8 k-points) to 61 s (bands at 102 k-points) on 16 vCPUs (AMD EPYC), summing to 2.7 min.", "r²SCAN single point with density of states (28 atoms, 45 k-points, 360-point k-mesh for the density of states, spin-polarised): 36 s on 16 vCPUs (AMD EPYC).", "r²SCAN+SOC single point with density of states (28 atoms, 45 k-points, 360-point k-mesh for the density of states): 6.1 min on 16 vCPUs (AMD EPYC).", "r²SCAN+SOC single point with band energies (28 atoms, 45 k-points, bands at 17 k-points): 40 s on 16 vCPUs (AMD EPYC).", "Together these used 3.9 vCPU-hours."]}}